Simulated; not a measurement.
{"formula": "K3Sr2AmO6", "space_group": "C2/m", "property": "orbital make-up of the electronic states", "method": {"name": "r²SCAN, with Löwdin's projections of the states", "program": "our DFT code", "known_error": "In our tests on 61 crystals, our DFT code and VASP agreed within 0.05 eV on a centre and 1 point on a share nine times in ten, but another choice of orbitals often changes a share by 10 to 60% of itself, and typically moves a centre by 0.1 eV, or by 0.3 for an early metal's d and 0.7 for a metal's p."}, "notes": ["Our DFT code projects the states on free atoms' orbitals, made orthogonal by Löwdin's method, and our own script averages over energy, so counts and shares are approximate.", "A shell's centre is the mean energy of the middle 80% of its filled states, over all its element's atoms, and its marks are the means around their 10% and 90% points. Its count includes its share of the bonds, so a formally empty shell has one too.", "What a shell has below the lowest energy that is counted, as in the 2s bands of N, O and F, is left out, so its count can be short.", "Energies are from the valence-band top, and states are counted down to −12 eV, or −17 for K 3p. A shell may have gaps between its marks, so its centre is a mean and needn't be a level. Weight in a distant band can pull a mark far out, and the centre too.", "In reality the 5f states of Am are much changed by spin–orbit coupling and by correlation, which are left out, so their figures are only a rough guide.", "The shares of the highest filled and the lowest empty state are means over any states that are degenerate with them. Those within 0.3 eV can differ, since a flatter band nearby can outweigh that state.", "The rest of the states lies in shells that aren't named, such as most elements' outer s, or in no orbital, as between the atoms. Most metals' empty p shells aren't projected on, so their neighbours' counts and shares take in part of that weight.", "The empty d shell of Sr is projected on for the shares, and not for the counts.", "The d shells of Sr and Am are wide enough to take in part of the neighbours' states, so their weight in the filled states can be too high.", "The remaining notes are on the crystal's structure and ground state.", "Nearly all the compounds of Am from which the hull is built are copies of like elements' compounds, so a missing competing phase is likelier than usual.", "A partly filled 5f shell has several states in r²SCAN, and a calculation can end in one that is up to 0.1 eV per atom above the lowest, with another gap and another ranking of the magnetic orders. In our tests against measurement, r²SCAN bound trivalent americium too weakly, by about 0.8 eV for each Am atom, and tetravalent by 0.4. So it can make americium divalent where it really isn't.", "r²SCAN puts the filled 5f levels of americium too high and the empty ones too low, so the real gap may be much wider than r²SCAN's, as it was by 1.5 to 2 eV in our tests of three dioxides.", "With spin–orbit coupling a gap in r²SCAN is usually too narrow, so it needn't be nearer the real one than the gap without.", "r²SCAN can choose the wrong magnetic order, or give one to a crystal that really has none."], "caution": "The crystal's structure or ground state is in some doubt; see the notes after the results.", "values": {"filled_shells": {"K 3p": {"electrons_per_atom": 5.9, "centre_eV": -13.14, "lower_mark_eV": -13.4, "upper_mark_eV": -13.0}, "Am 6d": {"electrons_per_atom": 1.5, "centre_eV": -2.73, "lower_mark_eV": -3.1, "upper_mark_eV": -2.2}, "Am 5f": {"electrons_per_atom": 5.8, "centre_eV": -1.15, "lower_mark_eV": -2.3, "upper_mark_eV": -0.1}, "O 2p": {"electrons_per_atom": 5.0, "centre_eV": -1.93, "lower_mark_eV": -2.9, "upper_mark_eV": -1.0}}, "shares_within_0.3_eV_of_the_valence_band_top_percent": {"Am 5f": 61, "O 2p": 35, "Sr 4d": 2, "the rest": 3}, "shares_within_0.3_eV_of_the_conduction_band_bottom_percent": {"Am 5f": 57, "O 2p": 32, "Sr 4d": 3, "the rest": 7}, "shares_of_the_highest_filled_state_percent": {"Am 5f": 50, "O 2p": 47, "Sr 4d": 1, "the rest": 3}, "shares_of_the_lowest_empty_state_percent": {"Am 5f": 59, "O 2p": 26, "Sr 4d": 4, "the rest": 10}, "other_spins_edge_below_the_valence_band_top_eV": 1.03, "other_spins_edge_above_the_conduction_band_bottom_eV": 1.7, "top_and_bottom_have_opposite_spins": false}, "structure": {"cell": {"a": 6.253, "b": 10.818, "c": 6.52, "beta": 108.81}, "sites": [["K", "2a", 0, 0, 0], ["K", "4g", 0, 0.3335, 0], ["Sr", "4h", 0, 0.1667, 0.5], ["Am", "2d", 0, 0.5, 0.5], ["O", "4i", 0.2751, 0, 0.6924], ["O", "8j", 0.2103, 0.3547, 0.6944]], "relaxed_in": "r²SCAN", "starting_structure": "a guess, made by putting other elements into another crystal's structure, with its cell estimated from like compounds, by learned potentials and a fit to DFT's volumes"}, "ground_state": {"method": "r²SCAN", "program": "our DFT code", "energy_above_hull_meV_per_atom": 0, "magnetic_order": "ferromagnetic", "kind_of_order_is_decided_in_this_method": false}, "notes_on_the_results": {"notes": ["The highest energy at which K 3p holds most of the states is −12.89 eV, and the next band begins 9.60 eV above that.", "The remaining notes are on the crystal's structure and ground state.", "The ground state's moments on americium are the spins alone, without the orbital moments that spin–orbit coupling brings. The real moments on americium, and their order, may be quite different, or they may vanish.", "The magnetic order is undecided, since the lowest states are too close to rank with confidence.", "The gap depends on the order: in r²SCAN and on the same k-points, another state, with opposed spins and no net moment, has a gap that is 0.08 eV wider."]}, "run_times": {"this_property": ["Our DFT code, r²SCAN single point with density of states, 2 runs (12 atoms, 100 k-points, 1,089-point k-mesh for the density of states, spin-polarised): 52 to 81 s each on 16 vCPUs (Intel Xeon).", "Of these, the runs added for the analysis of the shells (methods run: r²SCAN) used 22 vCPU-minutes.", "Of these, the runs added for the analysis of the band edges (methods run: r²SCAN) used 14 vCPU-minutes.", "A calculation may also rest on runs that weren't added for it."]}}